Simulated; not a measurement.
{"formula": "PrHo3S6", "space_group": "P2_1/m", "property": "point defect", "of": {"defect": "Ho vacancy", "site": ["Ho", "2e", 0.4421, 0.25, 0.3328]}, "method": {"name": "HSE06 supercell at one k-point, with the atoms held where r²SCAN left them after a search in PBEsol, and corrected for its size", "program": "VASP 6.6.1, with our DFT code for the band gap and the permittivities, and pydefect 0.10.1 for the correction"}, "notes": ["At a charge of −1 or above, the vacancy's holes can bond the anions around it in many ways. So further starting structures brought those anions together, or moved one towards the empty site. The most promising new structures, if any, were also relaxed in r²SCAN, and count where it finds them clearly lower. A still lower one isn't ruled out.", "Only the nearest neighbours are listed, so longer bonds may be left out.", "The remaining notes are on the crystal's structure and ground state.", "Pr and Ho are calculated as trivalent, with their 4f electrons held in the core, so those moments and levels are left out. Their PAW files are pslibrary's, regenerated with an added f projector that was set by agreement with VASP.", "The gap in r²SCAN is typically 20 to 30% too narrow, by our tests."], "caution": "Some of these results are doubtful; see the notes after them.", "values": {"host_band_gap_eV": 1.79, "stable_charges": null, "transition_levels": [{"charges": "+1/-1", "above_valence_band_eV": null, "below_conduction_band_eV": null}, {"charges": "-1/-3", "above_valence_band_eV": 1.1, "below_conduction_band_eV": 0.69}]}, "structure": {"cell": {"a": 11.043, "b": 3.979, "c": 11.321, "beta": 108.8}, "sites": [["Pr", "2e", 0.0497, 0.25, 0.1954], ["Ho", "2e", 0.1615, 0.25, 0.5871], ["Ho", "2e", 0.4421, 0.25, 0.3328], ["Ho", "2e", 0.6797, 0.25, 0.0019], ["S", "2e", 0.1195, 0.25, 0.9635], ["S", "2e", 0.3943, 0.25, 0.558], ["S", "2e", 0.4778, 0.25, 0.1115], ["S", "2e", 0.7332, 0.25, 0.7715], ["S", "2e", 0.8024, 0.25, 0.2514], ["S", "2e", 0.918, 0.25, 0.5928]], "relaxed_in": "r²SCAN", "starting_structure": "a calculated one from the Materials Project"}, "ground_state": {"method": "r²SCAN", "program": "our DFT code", "energy_above_hull_meV_per_atom": 0, "magnetic_order_without_4f_moments": "none"}, "notes_on_the_results": {"notes": ["Charges from +3 to −3 were calculated, in a supercell of 60 atoms whose images lie 11.0 Å apart. There, at one mean-value k-point, away from Γ, VASP relaxed 41 defect structures with PBEsol, and then, with r²SCAN, the best at each charge that the defect held. A relaxation stops, often at its first step in the second functional, once it is predicted to gain under 4 meV more in the first or 8 meV in the second, and that gain is counted. One that runs out of steps may have up to 50 meV left. The size correction (after Kumagai and Oba) uses a static permittivity of 14.3 to 17.0 by axis. Of three sites it is on the one that is lowest at a charge of −3, by 0.05 and 0.59 eV in PBEsol. Its other charges were started only there, and on another site its levels may differ.", "VASP then ran HSE06 on seven of the defect's structures and on the perfect cell, with the atoms held. Those are the states that were stable in r²SCAN or might become so, and the hybrid hasn't tested any other charge. The valence-band top is the perfect cell's highest level, moved by r²SCAN's step from its k-point to the true top, and the gap of 1.8 eV is HSE06's by our DFT code. The 4f electrons of Pr and Ho are held in the core, so any band edge, level or trapping that they would bring is left out.", "As the Fermi level rises through the gap, the defect's charge seems to go from +1 to −1, then −3. (+1/−1) isn't settled: at a charge of 0, its hole might trap itself in so polar a crystal, and no distortion that would trap it was calculated. Whatever that state's energy, the charges +1 and −1 cross 0.82 eV above the valence-band top and 0.97 eV below the conduction-band bottom, so the acceptor level is at least that deep. The charge of +1 may not be stable at all, since the state at a charge of 0 may lie lower. (−1/−3) lies 1.10 eV above the valence-band top and 0.69 eV below the conduction-band bottom. It takes more than one electron at once (negative U), and there the charge −2 lies 0.35 eV higher.", "Counting from the valence-band top, the study from r²SCAN's energies, in the same gap, has (+2/+1) at 0.03 eV; (+1/−1) unsettled at 0.75 eV; (−1/−3) at 1.03 eV.", "At a charge of −3, its 6 nearest S (at first 2.66 to 2.76 Å away) move about 0.1 Å outwards. At a charge of −1, its 6 nearest S (at first 2.66 to 2.76 Å away) move by up to 0.2 Å outwards and 0.7 Å inwards, and two S have formed a bond of 2.10 Å. At a charge of +1, one S atom nearby moves 2.6 Å, into the empty site, and then has 2 S at 2.10 Å."], "on_the_method": {"known_error": "This sort of defect wasn't checked systematically, but donors' levels deeper than 0.1 eV were 0.3 eV from measured ones on average, and anion vacancies' 0.5 eV."}}, "run_times": {"this_property": ["Our DFT code, r²SCAN single point (20 atoms, 20 k-points): 22 s on 4 vCPUs (Intel Xeon).", "Our DFT code, HSE06 single point (20 atoms, 36 k-points): 8.8 min on 32 vCPUs (Intel Xeon).", "Our DFT code, r²SCAN single point with band energies (20 atoms, 48 k-points, bands at 4 k-points): 11 s on 16 vCPUs (Intel Xeon).", "Our DFT code, r²SCAN DFPT Γ-point phonons, permittivity and Born charges with their ground state (20 atoms, 48 k-points, 336-point k-mesh for the field's response in a reduced basis): 14 min on 16 vCPUs (AMD EPYC).", "pydefect, finite-size charge corrections, 58 runs: 2 to 6 s each on 4 vCPUs, summing to 2.6 min.", "Its runs, timed or not, include those on the perfect crystal, and the semilocal search for the defect's structures."]}}